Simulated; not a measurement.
{"formula": "Ti4Mo", "space_group": "I4/m", "property": "plasma frequency and Fermi velocity", "method": {"name": "r²SCAN", "program": "The DFT code and BoltzTraP2 26.3.1", "known_error": "In our tests on 28 metals, its plasma frequencies missed the measured ones by 13% in the median and were mostly too high, most of all in the magnets Fe and FeSn, at 1.7 and 2.6 times the measured."}, "notes": ["BoltzTraP2 interpolated the bands from 5313 irreducible k-points. The sums over the Fermi surface are at 300 K, without spin–orbit coupling, averaged over magnetic domains. The plasma frequency is Drude's, unscreened. All electrons are taken to have one mean free path λ, which isn't calculated. Correlations that make electrons heavier are left out.", "These are the figures of the magnetic order that is given, and can change much with that order."], "caution": "The crystal's structure or ground state is in some doubt; see the notes after the results.", "values": {"plasma_frequency_eV": 3.18, "rms_fermi_velocity_1e5_m_per_s": 2.17, "resistivity_times_mean_free_path_1e-16_ohm_m2": 11.5, "lowest_plasma_frequency_eV": 2.97, "highest_plasma_frequency_eV": 3.57, "resistivity_times_mean_free_path_along_best_axis_1e-16_ohm_m2": 9.02, "resistivity_times_mean_free_path_along_worst_axis_1e-16_ohm_m2": 13.3}, "structure": {"cell": {"a": 7.244, "c": 3.211}, "sites": [["Ti", "8h", 0.2201, 0.4096, 0], ["Mo", "2a", 0, 0, 0]], "relaxed_in": "r²SCAN", "starting_structure": "a calculated one from the Alexandria database"}, "ground_state": {"method": "r²SCAN", "program": "dft", "energy_above_hull_meV_per_atom": 28, "magnetic_order": "antiferromagnetic", "kind_of_order_is_decided_in_this_method": false}, "notes_on_the_results": {"notes": ["The plasma frequency is 2.97 eV in the ab plane and 3.57 along c, with a root mean square of 3.18.", "The resistivity times λ is 13.3 × 10⁻¹⁶ Ω m² in the ab plane and 9.02 along c, with a harmonic mean of 11.5.", "The remaining notes are on the crystal's structure and ground state.", "The magnetic order is undecided, since the lowest states are too close to rank with confidence. DFT often gives a metal weak moments that the real one lacks, so this one's may not be real.", "In its magnetic order, a distortion strains the crystal by up to 0.5% and shifts atoms by up to 0.01 Å, which is averaged out in the structure that is given."]}, "run_times": {"this_property": ["r²SCAN single point with band energies, 16 runs (10 atoms, 640 k-points, spin-polarised): from 51 s (bands at 320 k-points) to 2.4 min (bands at 664 k-points) on 16 vCPUs (AMD EPYC), summing to 21 min.", "BoltzTraP2, band interpolation and Boltzmann transport, 3 runs (10 atoms, 22 bands): from 5 s (244 irreducible k-points) to 16 s (1,735 irreducible k-points) on 4 vCPUs (AMD EPYC), summing to 27 s.", "BoltzTraP2, band interpolation and Boltzmann transport (10 atoms, 22 bands, 5,313 irreducible k-points): 80 s on 32 vCPUs (AMD EPYC).", "Together these used 6.2 vCPU-hours."]}}